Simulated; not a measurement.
{"formula": "FeBr2", "space_group": "C2/m", "property": "orbital make-up of the electronic states", "method": {"name": "r²SCAN+U+rVV10 (U = 2.5 eV on Fe), with Löwdin's projections of the states", "program": "our DFT code", "known_error": "In our tests on eleven compounds of Cr to Ni, VASP's U, which acts on other orbitals than our DFT code's, gave the d states 1 to 9 points more of the valence edge, in one made the lowest empty state another band's, and moved the d states' centre up by up to 0.4 eV and the anion's p down by up to 0.6 in the five where those were compared, while another choice of orbitals often changes a share by 10 to 60% of itself."}, "notes": ["Our DFT code projects the states on free atoms' orbitals, made orthogonal by Löwdin's method, and our own script averages over energy, so counts and shares are approximate.", "A shell's centre is the mean energy of the middle 80% of its filled states, over all its element's atoms, and its marks are the means around their 10% and 90% points. Its count includes its share of the bonds, so a formally empty shell has one too.", "Energies are from the valence-band top, and states are counted down to −12 eV, or −17 for Br 4p. A shell may have gaps between its marks, so its centre is a mean and needn't be a level. Weight in a distant band can pull a mark far out, and the centre too.", "The U lowers the filled states of the shell that it acts on and raises the empty ones, so these figures depend on its size.", "The shares of the highest filled and the lowest empty state are means over any states that are degenerate with them. Those within 0.3 eV can differ, since a flatter band nearby can outweigh that state.", "The rest of the states lies in shells that aren't named, such as most elements' outer s, or in no orbital, as between the atoms. Most metals' empty p shells aren't projected on, so their neighbours' counts and shares take in part of that weight.", "These states are calculated without spin–orbit coupling, which would split Br 4p.", "The remaining notes are on the crystal's structure and ground state.", "In our tests on five chlorides and bromides, the gap in r²SCAN with a U was up to 1.5 eV too narrow.", "r²SCAN+U+rVV10 can choose the wrong magnetic order, or give one to a crystal that really has none.", "With a U, an order of the d orbitals can distort a crystal far more than it really does."], "caution": "The crystal's structure or ground state is in some doubt; see the notes after the results.", "structure": {"cell": {"a": 6.598, "b": 3.729, "c": 6.219, "beta": 90.11}, "sites": [["Fe", "2a", 0, 0, 0], ["Br", "4i", 0.3339, 0, 0.7597]], "relaxed_in": "r²SCAN+U+rVV10 (U = 2.5 eV on Fe)", "starting_structure": "a measured one from the Crystallography Open Database"}, "values": {"filled_shells": {"Fe 3d": {"electrons_per_atom": 6.2, "centre_eV": -3.55, "lower_mark_eV": -5.1, "upper_mark_eV": -0.3}, "Br 4p": {"electrons_per_atom": 5.5, "centre_eV": -2.18, "lower_mark_eV": -4.2, "upper_mark_eV": -0.5}}, "shares_within_0.3_eV_of_the_valence_band_top_percent": {"Fe 3d": 63, "Br 4p": 36, "the rest": 1}, "shares_within_0.3_eV_of_the_conduction_band_bottom_percent": {"Fe 3d": 93, "Br 4p": 2, "the rest": 5}, "shares_of_the_highest_filled_state_percent": {"Fe 3d": 69, "Br 4p": 30, "the rest": 1}, "shares_of_the_lowest_empty_state_percent": {"Fe 3d": 92, "Br 4p": 1, "the rest": 7}}, "ground_state": {"method": "r²SCAN+U+rVV10", "program": "our DFT code", "energy_above_hull_meV_per_atom": 0, "magnetic_order": "antiferromagnetic"}, "notes_on_the_results": {"notes": ["The remaining notes are on the crystal's structure and ground state.", "The crystal's relaxation began in space group P-3m1 with 3 atoms in the primitive cell, and didn't keep that symmetry.", "The electrons with a U may settle in several states, and this is the lowest that a search found in this cell."]}, "run_times": {"this_property": ["Our DFT code, r²SCAN+U+rVV10 single point with density of states (6 atoms, 192 k-points, 1,445-point k-mesh for the density of states, spin-polarised): 70 s on 16 vCPUs (Intel Xeon)."]}}